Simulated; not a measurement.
{"formula": "Cs2CrCl4", "space_group": "I4/mmm", "property": "magnetic ground state among collinear orders", "method": {"name": "r²SCAN+rVV10", "program": "dft", "known_error": "On oxides and halides that come out as metals without a U in our tests, it told rightly whether a magnet has a net moment or is an antiferromagnet in 25 of 44, and gave moments to 32 of 38 that have no magnetic order. Its competing phases and elements may have used any of our builds. Put on one zero, their energies agreed within 0.13 meV per atom in nine of ten, but about one magnetic run in fifty ended in another state."}, "notes": ["The moments are spins alone, and a site's is that within a sphere whose radius is about 0.4 of its atom's shortest bond.", "The polarisation is averaged over about 0.1 eV.", "A real form can lie above another if it is made at high pressure or temperature. DFT can also misrank two forms, as r²SCAN puts rutile above anatase, and hcp Co above bcc.", "Without a U, r²SCAN+rVV10 can turn an insulating oxide or halide with moments into a metal.", "r²SCAN+rVV10 can give a metal moments that are too large, or that the real one lacks, and can choose the wrong order."], "caution": "Some of these results are doubtful; see the notes after them.", "values": {"magnetic_order": "ferromagnetic", "kind_of_order_is_decided_in_this_method": false, "net_moment_μB_per_formula_unit": 4.0, "magnetisation_T": 0.22, "site_moments_μB": {"Cr": 3.49}, "spin_polarisation_at_fermi_level_percent": 100, "whole_band_gap_of_the_insulating_spin_eV": 5.35, "list_of_orders": [{"order": "parallel spins", "energy_meV_per_magnetic_atom": 0}, {"order": "spins opposed in none of the Cr–Cr pairs at 5.07 Å and all at 9.02 Å", "energy_meV_per_magnetic_atom": 0.0}, {"order": "spins opposed in 1/4 of the Cr–Cr pairs at 5.07 Å and 3/4 at 9.02 Å", "energy_meV_per_magnetic_atom": 33}, {"order": "spins opposed in half of the Cr–Cr pairs at 5.07 Å and half at 9.02 Å", "energy_meV_per_magnetic_atom": 107}, {"order": "spins opposed in all of the Cr–Cr pairs at 5.07 Å and half at 9.02 Å", "energy_meV_per_magnetic_atom": 134}]}, "structure": {"cell": {"a": 5.069, "c": 16.549}, "sites": [["Cs", "4e", 0, 0, 0.3566], ["Cr", "2a", 0, 0, 0], ["Cl", "4c", 0, 0.5, 0], ["Cl", "4e", 0, 0, 0.1473]], "relaxed_in": "r²SCAN+rVV10", "starting_structure": "a calculated one from the Materials Project"}, "ground_state": {"method": "r²SCAN+rVV10", "program": "dft", "energy_above_hull_meV_per_atom": 9}, "notes_on_the_results": {"notes": ["By their coarse meshes of k-points, the list's energies can be several meV off.", "The crystal lies 9 meV per atom above another structure of this formula, one built by analogy with a form of Rb₂CrCl₄, in space group Cmce.", "The magnetic order is undecided, since the lowest states are too close to rank with confidence. One of them has opposed spins and no net moment, and the values are for another. The pairs that Cl bridges at over 140° are Cr–Cl–Cr at 5.07 Å (180°).", "This is the lowest state found from five collinear starts. The list's distances and energies, per Cr, are from rougher runs with fewer k-points, on the structure relaxed from parallel spins. With the full k-points, and relaxed only where that promised a gain, the best other state lies 0.1 meV per Cr higher.", "The Cr ions lie on a symmetry axis and, by a rough count from the net moment, may have their d level partly filled, and no run started from a Jahn–Teller distortion that alternates from ion to ion. So r²SCAN+rVV10 could have missed a gap that needs such a distortion, or an order of the orbitals or charges.", "It is a half-metal, with its gap in the minority spin."]}}